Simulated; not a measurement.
{"molecule": "Hdmap", "what": "How 1-dimethylamino-2-propanol ionises, takes up an electron and breaks into ions, in the gas", "formula": "C5H13NO", "smiles": "C[C@H](O)CN(C)C", "about": "Each species is calculated as one molecule in vacuum, in its lowest form found. Molecules are chosen to fill series, and some have never been made.", "method": {"program": "PySCF 2.15.1, with density fitting. Our own code converges most of its orbitals, by direct minimisation, moves the atoms, and does some of its sums in a faster order.", "structures": "Relaxed in ωB97X-D3(BJ) and def2-TZVP (def2-SVP on C and H past 12 atoms), with core potentials beyond Kr, and with diffuse s and p functions for an anion. Differences of its forces gave the harmonic vibrations. Hirshfeld's charges and spins rest on spherical, spin-restricted Hartree–Fock atoms in their ground configurations, with fractional fillings.", "search": "A neutral's shapes, conformers and spins were searched with the learned potential OrbMol-v2, and then with DFT. Each ion was relaxed in its likely spins, first in def2-SVP, from the neutral's structure, from forms that the potential proposed and, with up to 8 atoms, from stretched and bent ones. NMe2⁺ and dmap⁺ also started with a hydrogen moved on to the radical's N, O or S. An ion is given in the lowest form that any start reached, even if its bonds changed. Other isomers weren't searched for, and may lie lower.", "energies": "Differences of single points on those structures, with all electrons and scalar relativity (X2C), in x2c-TZVPPall with diffuse s, p and d functions (on H, x2c-TZVPall with a diffuse s). Each electronic state is the lowest found in ωB97X-D3(BJ), and the other methods start from it. Open shells are unrestricted, and so is a singlet where that was found to lower it. The main method is ωB97M-V, whose VV10 term is added after convergence, and B2GP-PLYP is a double hybrid. Each species has the spin that is lowest in ωB97M-V, unless all three other functionals put another lower. PBE0, and r²SCAN more so, tend to spread a hole or an extra electron too widely, which makes such ions too stable. An anion counts only if it holds its electron, in ωB97M-V and at its own structure, since the energy of one that doesn't depends on the basis.", "CCSD(T)": "On BHandHLYP's determinant of the same state, in x2c-QZVPPall with diffuse s to f functions (on H, x2c-TZVPPall with diffuse s and p). The empty orbitals are cut to the natural ones with fillings over about 10⁻⁴, and MP2 adds the rest. The valence is correlated, with the outer core of groups 1 to 12 and the filled d shell of groups 13 and 14. It isn't extrapolated to a complete basis.", "shared_terms": "Every method's value includes the same spin–orbit shift, from two-component X2C with Boettger's screening, in a split-valence basis, with 30% exact and 70% non-collinear Slater exchange, whose spin part is scaled where a transition metal's spin would otherwise change. In tests that scaling itself lowered a state by up to 0.14 eV (2% of an ionisation energy), and which states had it isn't recorded. The shift can also miss much of a degenerate level's lowering, which matters most in small radicals of heavy metals. Adiabatic values and thresholds are for 0 K, with the same unscaled zero-point energies. Vertical ones have none. An affinity is positive where the anion lies below the neutral.", "neutrals_whose_search_was_refined_in_PBE0-D3(BJ)_in_dft": ["Hdmap", "NMe2", "OH", "dmap"]}, "checks_against_measurements": ["On 58 measured vertical ionisation energies of main-group molecules (all closed-shell, and mostly halides, hydrides and organics), ωB97M-V is off by a mean of 0.14 eV (1.3%), which passes the limit of 3% that was set beforehand, as do its trends. Its mean signed error is -0.7%, and its largest is 0.64 eV. Its differences between related molecules are 8% off, and 123 of the 123 that are clearly not zero have the right sign. The other methods' mean errors are PBE0-D3(BJ) 2.6% on 58, r²SCAN-D4 3.9% on 58, B2GP-PLYP-D3(BJ) 1.5% on 58, CCSD(T) 0.8% on 57.", "On 34 measured adiabatic ionisation energies of main-group molecules (mostly small hydrides, halides and alkyls, and none of Ga, In, Sn or Zn), ωB97M-V is off by a mean of 0.16 eV (1.6%), which passes the limit of 3% that was set beforehand, as do its trends. Its mean signed error is -1.5%, and its largest is 0.49 eV. Its differences between related molecules are 6% off, and 62 of the 63 that are clearly not zero have the right sign. The other methods' mean errors are PBE0-D3(BJ) 2.0% on 52, r²SCAN-D4 2.6% on 52, B2GP-PLYP-D3(BJ) 1.4% on 52, CCSD(T) 0.7% on 52. Cases that ωB97M-V was probably fitted to don't count for it.", "On 16 measured thresholds of dissociative ionisation (of halomethanes, three hydrides and three carbonyls), ωB97M-V is off by a mean of 0.25 eV (2.1%), which passes the limit of 3% that was set beforehand, as do its trends. Its mean signed error is -2.1%, and its largest is 0.86 eV. Its differences between related molecules are 8% off, and 20 of the 21 that are clearly not zero have the right sign. The other methods' mean errors are PBE0-D3(BJ) 0.8% on 16, r²SCAN-D4 2.1% on 16, B2GP-PLYP-D3(BJ) 4.0% on 16, CCSD(T) 1.0% on 14.", "Vertical affinities and the other thresholds have no check of their own."], "check_of_the_search": "120 of these molecules, of up to 25 atoms, were drawn at random and calculated again from other starts, with twice the search. Of 63 main-group ones, 59 kept their ionisation energies and adiabatic affinity within 0.05 eV (about 0.5% of an ionisation energy), and in 1 a value changed by over 0.2 eV or only one search found the ion. Of 57 with a transition metal, 54 kept their ionisation energies and adiabatic affinity within 0.05 eV (about 0.5% of an ionisation energy), and in none a value changed by over 0.2 eV or only one search found the ion.", "check_in_a_second_code": "Psi4 1.11 repeated ωB97M-V's single points for 56 small molecules drawn at random, from its own first guess and with no search for the electronic state. Of 99 adiabatic ionisation energies and affinities, 88 agree within 0.02 eV (about 0.2% of an ionisation energy, or 1% of an affinity), and 9 differ by over 0.1 eV. In 8 of those Psi4's total energies are the higher, as they would be if it stopped in a higher state. The median difference is 0.3 meV. ", "ionisation": {"vertical_ionisation_energy": {"eV": {"ωB97M-V": 8.76, "PBE0-D3(BJ)": 8.55, "r²SCAN-D4": 8.36, "B2GP-PLYP-D3(BJ)": 8.75, "CCSD(T)": 8.84}, "agreement": "They agree on its sign, and span 0.48 eV (5% of ωB97M-V's).", "of_which_eV": {"spin–orbit": 0.0}}, "adiabatic_ionisation_energy": {"eV": {"ωB97M-V": 7.53, "PBE0-D3(BJ)": 7.37, "r²SCAN-D4": 7.26, "B2GP-PLYP-D3(BJ)": 7.51, "CCSD(T)": 7.63}, "agreement": "They agree on its sign, and span 0.37 eV (5% of ωB97M-V's).", "of_which_eV": {"zero-point": -0.04, "spin–orbit": 0.0}}, "the_ion's_relaxation_from_the_neutral's_structure_in_ωB97M-V_eV": -1.19, "the_orbital_that_is_emptied_in_ωB97M-V": {"percent_on": {"N 2p": 64, "H 1s": 22, "C 2p": 6}, "rms_radius_Å": 1.6, "without_that_electron_it_is_a": "doublet"}}, "attachment": {"notes": ["At the neutral's structure, Hdmap⁻ isn't bound in these calculations, so no vertical affinity is given.", "No form of Hdmap⁻ was found that holds its electron and lies less than 1 eV above Hdmap, in ωB97X-D3(BJ) and without zero-point energy.", "With its dipole of 2.5 D in ωB97M-V, the neutral may hold an electron very weakly at its own structure, farther out than these bases reach."]}, "breaking": {"a_threshold_is": "The least energy that an electron has to bring, for two parts at rest in their lowest forms. An ion can appear later than that, since no barrier or rate of breaking is calculated, and attachment happens only at the molecule's resonances, which aren't calculated either. A negative threshold means that the step gives out energy. To break a bond into neutrals or an ion pair, an electron usually has to excite the molecule first, which can take several eV more than the energy given. Only the breaks that are listed were calculated, and another, such as one within a ligand or the loss of H2 or HX, may need less.", "breaks": [{"parts": [{"species": "CH2NMe2", "name": "dimethylaminomethyl radical", "spins": {"CH2NMe2": "doublet", "CH2NMe2⁺": "singlet", "CH2NMe2⁻": "singlet"}, "in_ωB97M-V_eV": {"adiabatic ionisation energy": 5.52, "adiabatic electron affinity": -0.33}}, {"species": "CH3CHOH", "spins": {"CH3CHOH": "doublet", "CH3CHOH⁺": "singlet", "CH3CHOH⁻": "singlet"}, "in_ωB97M-V_eV": {"adiabatic ionisation energy": 6.62, "adiabatic electron affinity": -0.29}}], "thresholds": [{"bond dissociation energy at 0 K": "Hdmap → CH2NMe2 + CH3CHOH", "eV": {"ωB97M-V": 3.34, "PBE0-D3(BJ)": 3.18, "r²SCAN-D4": 3.0, "B2GP-PLYP-D3(BJ)": 3.26, "CCSD(T)": 3.44}, "agreement": "They agree on its sign, and span 0.44 eV (13% of ωB97M-V's).", "of_which_eV": {"zero-point": -0.26, "spin–orbit": 0.0}}, {"dissociative ionisation": "e⁻ + Hdmap → CH2NMe2⁺ + CH3CHOH + 2 e⁻", "eV": {"ωB97M-V": 8.85, "PBE0-D3(BJ)": 8.8, "r²SCAN-D4": 8.67, "B2GP-PLYP-D3(BJ)": 8.73, "CCSD(T)": 8.9}, "agreement": "They agree on its sign, and span 0.23 eV (3% of ωB97M-V's).", "of_which_eV": {"zero-point": -0.15, "spin–orbit": 0.0}, "dissociation_energy_of_Hdmap⁺_into_these_in_ωB97M-V_eV": 1.32}, {"dissociative ionisation": "e⁻ + Hdmap → CH2NMe2 + CH3CHOH⁺ + 2 e⁻", "eV": {"ωB97M-V": 9.96, "PBE0-D3(BJ)": 9.93, "r²SCAN-D4": 9.8, "B2GP-PLYP-D3(BJ)": 9.94, "CCSD(T)": 10.16}, "agreement": "They agree on its sign, and span 0.36 eV (4% of ωB97M-V's).", "of_which_eV": {"zero-point": -0.2, "spin–orbit": 0.0}, "dissociation_energy_of_Hdmap⁺_into_these_in_ωB97M-V_eV": 2.43}, {"dissociative attachment": "e⁻ + Hdmap → CH2NMe2⁻ + CH3CHOH", "eV": {"ωB97M-V": 3.67, "PBE0-D3(BJ)": 3.63, "r²SCAN-D4": 3.4, "B2GP-PLYP-D3(BJ)": 3.63, "CCSD(T)": 3.65}, "agreement": "They agree on its sign, and span 0.27 eV (7% of ωB97M-V's).", "of_which_eV": {"zero-point": -0.34, "spin–orbit": 0.0}}, {"dissociative attachment": "e⁻ + Hdmap → CH2NMe2 + CH3CHOH⁻", "eV": {"ωB97M-V": 3.63, "PBE0-D3(BJ)": 3.66, "r²SCAN-D4": 3.49, "B2GP-PLYP-D3(BJ)": 3.64, "CCSD(T)": 3.69}, "agreement": "They agree on its sign, and span 0.20 eV (6% of ωB97M-V's).", "of_which_eV": {"zero-point": -0.32, "spin–orbit": 0.0}}, {"ion pair": "e⁻ + Hdmap → CH2NMe2⁺ + CH3CHOH⁻ + e⁻", "eV": {"ωB97M-V": 9.15, "PBE0-D3(BJ)": 9.29, "r²SCAN-D4": 9.16, "B2GP-PLYP-D3(BJ)": 9.11, "CCSD(T)": 9.14}, "agreement": "They agree on its sign, and span 0.18 eV (2% of ωB97M-V's).", "of_which_eV": {"zero-point": -0.21, "spin–orbit": 0.0}}]}, {"parts": [{"species": "CH3CH(CH2)OH", "spins": {"CH3CH(CH2)OH": "doublet", "CH3CH(CH2)OH⁺": "singlet", "CH3CH(CH2)OH⁻": "singlet"}, "in_ωB97M-V_eV": {"adiabatic ionisation energy, to CH3CH(CH2)OH⁺ (rearranged)": 5.65, "adiabatic electron affinity": 0.64}, "notes": ["CH3CH(CH2)OH⁺ has 1 stretched or broken C–H bond (2.08 Å) and 1 new C–H contact at a bonding distance (1.10 Å).", "In the search's def2-SVP, the lowest form with the neutral's bonds is a triplet 4.5 eV higher, which may not be a minimum."]}, {"species": "NMe2", "name": "dimethylaminyl radical", "spins": {"NMe2": "doublet", "NMe2⁺": "singlet", "NMe2⁻": "singlet"}, "in_ωB97M-V_eV": {"adiabatic ionisation energy, to NMe2⁺ (rearranged)": 5.76, "adiabatic electron affinity": 0.47}, "notes": ["NMe2⁺ has 1 stretched or broken C–H bond (1.97 Å) and 1 new N–H contact at a bonding distance (1.02 Å).", "In the search's def2-SVP, the lowest form with the neutral's bonds is a triplet 3.2 eV higher, which may not be a minimum."]}], "thresholds": [{"bond dissociation energy at 0 K": "Hdmap → CH3CH(CH2)OH + NMe2", "eV": {"ωB97M-V": 3.44, "PBE0-D3(BJ)": 3.29, "r²SCAN-D4": 3.03, "B2GP-PLYP-D3(BJ)": 3.36, "CCSD(T)": 3.49}, "agreement": "They agree on its sign, and span 0.46 eV (13% of ωB97M-V's).", "of_which_eV": {"zero-point": -0.32, "spin–orbit": 0.0}}, {"dissociative ionisation": "e⁻ + Hdmap → CH3CH(CH2)OH⁺ (rearranged) + NMe2 + 2 e⁻", "eV": {"ωB97M-V": 9.09, "PBE0-D3(BJ)": 9.03, "r²SCAN-D4": 8.83, "B2GP-PLYP-D3(BJ)": 9.1, "CCSD(T)": 9.32}, "agreement": "They agree on its sign, and span 0.49 eV (5% of ωB97M-V's).", "of_which_eV": {"zero-point": -0.24, "spin–orbit": 0.0}, "dissociation_energy_of_Hdmap⁺_into_these_in_ωB97M-V_eV": 1.56}, {"dissociative ionisation": "e⁻ + Hdmap → CH3CH(CH2)OH + NMe2⁺ (rearranged) + 2 e⁻", "eV": {"ωB97M-V": 9.19, "PBE0-D3(BJ)": 9.17, "r²SCAN-D4": 9.02, "B2GP-PLYP-D3(BJ)": 9.09, "CCSD(T)": 9.22}, "agreement": "They agree on its sign, and span 0.20 eV (2% of ωB97M-V's).", "of_which_eV": {"zero-point": -0.17, "spin–orbit": 0.0}, "dissociation_energy_of_Hdmap⁺_into_these_in_ωB97M-V_eV": 1.66}, {"dissociative attachment": "e⁻ + Hdmap → CH3CH(CH2)OH⁻ + NMe2", "eV": {"ωB97M-V": 2.79, "PBE0-D3(BJ)": 2.79, "r²SCAN-D4": 2.58, "B2GP-PLYP-D3(BJ)": 2.81, "CCSD(T)": 2.84}, "agreement": "They agree on its sign, and span 0.26 eV (9% of ωB97M-V's).", "of_which_eV": {"zero-point": -0.36, "spin–orbit": 0.0}}, {"dissociative attachment": "e⁻ + Hdmap → CH3CH(CH2)OH + NMe2⁻", "eV": {"ωB97M-V": 2.97, "PBE0-D3(BJ)": 2.89, "r²SCAN-D4": 2.63, "B2GP-PLYP-D3(BJ)": 2.9, "CCSD(T)": 2.98}, "agreement": "They agree on its sign, and span 0.35 eV (12% of ωB97M-V's).", "of_which_eV": {"zero-point": -0.4, "spin–orbit": 0.0}}, {"ion pair": "e⁻ + Hdmap → CH3CH(CH2)OH⁻ + NMe2⁺ (rearranged) + e⁻", "eV": {"ωB97M-V": 8.55, "PBE0-D3(BJ)": 8.68, "r²SCAN-D4": 8.57, "B2GP-PLYP-D3(BJ)": 8.54, "CCSD(T)": 8.57}, "agreement": "They agree on its sign, and span 0.14 eV (2% of ωB97M-V's).", "of_which_eV": {"zero-point": -0.21, "spin–orbit": 0.0}}]}, {"parts": [{"species": "(CH3)2NCH2CHCH3", "spins": {"(CH3)2NCH2CHCH3": "doublet", "(CH3)2NCH2CHCH3⁺": "singlet", "(CH3)2NCH2CHCH3⁻": "singlet"}, "in_ωB97M-V_eV": {"adiabatic ionisation energy, to (CH3)2NCH2CHCH3⁺ (rearranged)": 4.78, "adiabatic electron affinity": 0.07}, "notes": ["(CH3)2NCH2CHCH3⁺ has 1 stretched or broken C–H bond (2.08 Å) and 1 new C–H contact at a bonding distance (1.10 Å).", "In the search's def2-SVP, the lowest form with the neutral's bonds is a singlet 2.4 eV higher, which may not be a minimum."]}, {"species": "OH", "name": "hydroxyl radical", "spins": {"OH": "doublet", "OH⁺": "triplet", "OH⁻": "singlet"}, "in_ωB97M-V_eV": {"adiabatic ionisation energy": 12.98, "adiabatic electron affinity": 1.7}}], "thresholds": [{"bond dissociation energy at 0 K": "Hdmap → (CH3)2NCH2CHCH3 + OH", "eV": {"ωB97M-V": 4.12, "PBE0-D3(BJ)": 3.97, "r²SCAN-D4": 3.82, "B2GP-PLYP-D3(BJ)": 4.03, "CCSD(T)": 4.14}, "agreement": "They agree on its sign, and span 0.32 eV (8% of ωB97M-V's).", "of_which_eV": {"zero-point": -0.32, "spin–orbit": 0.0}}, {"dissociative ionisation": "e⁻ + Hdmap → (CH3)2NCH2CHCH3⁺ (rearranged) + OH + 2 e⁻", "eV": {"ωB97M-V": 8.9, "PBE0-D3(BJ)": 8.82, "r²SCAN-D4": 8.77, "B2GP-PLYP-D3(BJ)": 8.77, "CCSD(T)": 8.92}, "agreement": "They agree on its sign, and span 0.15 eV (2% of ωB97M-V's).", "of_which_eV": {"zero-point": -0.18, "spin–orbit": 0.0}, "dissociation_energy_of_Hdmap⁺_into_these_in_ωB97M-V_eV": 1.37}, {"dissociative ionisation": "e⁻ + Hdmap → (CH3)2NCH2CHCH3 + OH⁺ + 2 e⁻", "eV": {"ωB97M-V": 17.09, "PBE0-D3(BJ)": 16.92, "r²SCAN-D4": 16.82, "B2GP-PLYP-D3(BJ)": 16.96, "CCSD(T)": 17.06}, "agreement": "They agree on its sign, and span 0.27 eV (2% of ωB97M-V's).", "of_which_eV": {"zero-point": -0.36, "spin–orbit": 0.0}, "dissociation_energy_of_Hdmap⁺_into_these_in_ωB97M-V_eV": 9.56}, {"dissociative attachment": "e⁻ + Hdmap → (CH3)2NCH2CHCH3⁻ + OH", "eV": {"ωB97M-V": 4.05, "PBE0-D3(BJ)": 4.0, "r²SCAN-D4": 3.86, "B2GP-PLYP-D3(BJ)": 4.02, "CCSD(T)": 4.02}, "agreement": "They agree on its sign, and span 0.19 eV (5% of ωB97M-V's).", "of_which_eV": {"zero-point": -0.39, "spin–orbit": 0.0}}, {"dissociative attachment": "e⁻ + Hdmap → (CH3)2NCH2CHCH3 + OH⁻", "eV": {"ωB97M-V": 2.41, "PBE0-D3(BJ)": 2.39, "r²SCAN-D4": 2.21, "B2GP-PLYP-D3(BJ)": 2.29, "CCSD(T)": 2.36}, "agreement": "They agree on its sign, and span 0.20 eV (8% of ωB97M-V's).", "of_which_eV": {"zero-point": -0.32, "spin–orbit": 0.0}}, {"ion pair": "e⁻ + Hdmap → (CH3)2NCH2CHCH3⁺ (rearranged) + OH⁻ + e⁻", "eV": {"ωB97M-V": 7.19, "PBE0-D3(BJ)": 7.24, "r²SCAN-D4": 7.16, "B2GP-PLYP-D3(BJ)": 7.03, "CCSD(T)": 7.14}, "agreement": "They agree on its sign, and span 0.21 eV (3% of ωB97M-V's).", "of_which_eV": {"zero-point": -0.18, "spin–orbit": 0.0}}]}, {"parts": [{"species": "dmap", "name": "1-dimethylamino-2-propoxyl radical", "spins": {"dmap": "doublet", "dmap⁺": "singlet", "dmap⁻": "singlet"}, "in_ωB97M-V_eV": {"adiabatic ionisation energy, to dmap⁺ (rearranged)": 4.3, "adiabatic electron affinity": 1.8}, "notes": ["dmap⁺ has 1 stretched or broken C–H bond (2.26 Å) and 1 new N–H contact at a bonding distance (1.04 Å).", "In the search's def2-SVP, the lowest form with the neutral's bonds is a triplet 3.4 eV higher, which may not be a minimum."]}, {"species": "H", "name": "hydrogen atom", "spins": {"H": "doublet", "H⁺": "singlet", "H⁻": "singlet"}, "in_ωB97M-V_eV": {"adiabatic ionisation energy": 13.45, "adiabatic electron affinity": 0.76}}], "thresholds": [{"bond dissociation energy at 0 K": "Hdmap → dmap + H", "eV": {"ωB97M-V": 4.43, "PBE0-D3(BJ)": 4.21, "r²SCAN-D4": 4.04, "B2GP-PLYP-D3(BJ)": 4.46, "CCSD(T)": 4.53}, "agreement": "They agree on its sign, and span 0.49 eV (11% of ωB97M-V's).", "of_which_eV": {"zero-point": -0.39, "spin–orbit": 0.0}}, {"dissociative ionisation": "e⁻ + Hdmap → dmap⁺ (rearranged) + H + 2 e⁻", "eV": {"ωB97M-V": 8.73, "PBE0-D3(BJ)": 8.67, "r²SCAN-D4": 8.66, "B2GP-PLYP-D3(BJ)": 8.62, "CCSD(T)": 8.78}, "agreement": "They agree on its sign, and span 0.16 eV (2% of ωB97M-V's).", "of_which_eV": {"zero-point": -0.26, "spin–orbit": 0.0}, "dissociation_energy_of_Hdmap⁺_into_these_in_ωB97M-V_eV": 1.2}, {"dissociative ionisation": "e⁻ + Hdmap → dmap + H⁺ + 2 e⁻", "eV": {"ωB97M-V": 17.89, "PBE0-D3(BJ)": 17.84, "r²SCAN-D4": 17.64, "B2GP-PLYP-D3(BJ)": 18.04, "CCSD(T)": 18.13}, "agreement": "They agree on its sign, and span 0.49 eV (3% of ωB97M-V's).", "of_which_eV": {"zero-point": -0.39, "spin–orbit": 0.0}, "dissociation_energy_of_Hdmap⁺_into_these_in_ωB97M-V_eV": 10.36}, {"dissociative attachment": "e⁻ + Hdmap → dmap⁻ + H", "eV": {"ωB97M-V": 2.64, "PBE0-D3(BJ)": 2.58, "r²SCAN-D4": 2.47, "B2GP-PLYP-D3(BJ)": 2.57, "CCSD(T)": 2.61}, "agreement": "They agree on its sign, and span 0.17 eV (6% of ωB97M-V's).", "of_which_eV": {"zero-point": -0.44, "spin–orbit": 0.0}}, {"dissociative attachment": "e⁻ + Hdmap → dmap + H⁻", "eV": {"ωB97M-V": 3.67, "PBE0-D3(BJ)": 3.62, "r²SCAN-D4": 3.36, "B2GP-PLYP-D3(BJ)": 3.95, "CCSD(T)": 3.81}, "agreement": "They agree on its sign, and span 0.59 eV (16% of ωB97M-V's).", "of_which_eV": {"zero-point": -0.39, "spin–orbit": 0.0}}, {"ion pair": "e⁻ + Hdmap → dmap⁺ (rearranged) + H⁻ + e⁻", "eV": {"ωB97M-V": 7.97, "PBE0-D3(BJ)": 8.08, "r²SCAN-D4": 7.99, "B2GP-PLYP-D3(BJ)": 8.12, "CCSD(T)": 8.05}, "agreement": "They agree on its sign, and span 0.15 eV (2% of ωB97M-V's).", "of_which_eV": {"zero-point": -0.26, "spin–orbit": 0.0}}]}, {"parts": [{"species": "(CH3)2NCH2C(CH3)OH", "spins": {"(CH3)2NCH2C(CH3)OH": "doublet", "(CH3)2NCH2C(CH3)OH⁺": "singlet", "(CH3)2NCH2C(CH3)OH⁻": "singlet"}, "in_ωB97M-V_eV": {"adiabatic ionisation energy, to (CH3)2NCH2C(CH3)OH⁺ (rearranged)": 4.86, "adiabatic electron affinity": -0.08}, "notes": ["(CH3)2NCH2C(CH3)OH⁺ has 1 stretched or broken O–H bond (1.92 Å) and 1 new N–H contact at a bonding distance (1.04 Å).", "In the search's def2-SVP, the lowest form with the neutral's bonds is a singlet 1.4 eV higher, which may not be a minimum."]}, {"species": "H", "name": "hydrogen atom", "spins": {"H": "doublet", "H⁺": "singlet", "H⁻": "singlet"}, "in_ωB97M-V_eV": {"adiabatic ionisation energy": 13.45, "adiabatic electron affinity": 0.76}}], "thresholds": [{"bond dissociation energy at 0 K": "Hdmap → (CH3)2NCH2C(CH3)OH + H", "eV": {"ωB97M-V": 3.87, "PBE0-D3(BJ)": 3.67, "r²SCAN-D4": 3.62, "B2GP-PLYP-D3(BJ)": 3.8, "CCSD(T)": 3.92}, "agreement": "They agree on its sign, and span 0.30 eV (8% of ωB97M-V's).", "of_which_eV": {"zero-point": -0.37, "spin–orbit": 0.0}}, {"dissociative ionisation": "e⁻ + Hdmap → (CH3)2NCH2C(CH3)OH⁺ (rearranged) + H + 2 e⁻", "eV": {"ωB97M-V": 8.73, "PBE0-D3(BJ)": 8.66, "r²SCAN-D4": 8.66, "B2GP-PLYP-D3(BJ)": 8.62, "CCSD(T)": 8.77}, "agreement": "They agree on its sign, and span 0.15 eV (2% of ωB97M-V's).", "of_which_eV": {"zero-point": -0.27, "spin–orbit": 0.0}, "dissociation_energy_of_Hdmap⁺_into_these_in_ωB97M-V_eV": 1.2}, {"dissociative ionisation": "e⁻ + Hdmap → (CH3)2NCH2C(CH3)OH + H⁺ + 2 e⁻", "eV": {"ωB97M-V": 17.32, "PBE0-D3(BJ)": 17.31, "r²SCAN-D4": 17.22, "B2GP-PLYP-D3(BJ)": 17.38, "CCSD(T)": 17.52}, "agreement": "They agree on its sign, and span 0.30 eV (2% of ωB97M-V's).", "of_which_eV": {"zero-point": -0.37, "spin–orbit": 0.0}, "dissociation_energy_of_Hdmap⁺_into_these_in_ωB97M-V_eV": 9.79}, {"dissociative attachment": "e⁻ + Hdmap → (CH3)2NCH2C(CH3)OH⁻ + H", "eV": {"ωB97M-V": 3.95, "PBE0-D3(BJ)": 3.93, "r²SCAN-D4": 3.83, "B2GP-PLYP-D3(BJ)": 3.94, "CCSD(T)": 3.93}, "agreement": "They agree on its sign, and span 0.12 eV (3% of ωB97M-V's).", "of_which_eV": {"zero-point": -0.49, "spin–orbit": 0.0}}, {"dissociative attachment": "e⁻ + Hdmap → (CH3)2NCH2C(CH3)OH + H⁻", "eV": {"ωB97M-V": 3.11, "PBE0-D3(BJ)": 3.09, "r²SCAN-D4": 2.94, "B2GP-PLYP-D3(BJ)": 3.29, "CCSD(T)": 3.2}, "agreement": "They agree on its sign, and span 0.35 eV (11% of ωB97M-V's).", "of_which_eV": {"zero-point": -0.37, "spin–orbit": 0.0}}, {"ion pair": "e⁻ + Hdmap → (CH3)2NCH2C(CH3)OH⁺ (rearranged) + H⁻ + e⁻", "eV": {"ωB97M-V": 7.97, "PBE0-D3(BJ)": 8.08, "r²SCAN-D4": 7.98, "B2GP-PLYP-D3(BJ)": 8.11, "CCSD(T)": 8.05}, "agreement": "They agree on its sign, and span 0.14 eV (2% of ωB97M-V's).", "of_which_eV": {"zero-point": -0.27, "spin–orbit": 0.0}}]}], "notes": ["In ωB97M-V the lowest dissociative ionisation here is e⁻ + Hdmap → (CH3)2NCH2C(CH3)OH⁺ (rearranged) + H + 2 e⁻, at 8.73 eV. It's the lowest in the other methods too.", "Of the thresholds given, the lowest whose ion keeps its own bonds is e⁻ + Hdmap → CH2NMe2⁺ + CH3CHOH + 2 e⁻, at 8.85 eV.", "In ωB97M-V the lowest dissociative attachment here is e⁻ + Hdmap → (CH3)2NCH2CHCH3 + OH⁻, at 2.41 eV. It's the lowest in the other methods too."]}, "structures": [{"species": "Hdmap", "spin": "singlet", "in_ωB97X-D3(BJ)": {"parts": [{"part": "CH3", "count": 1, "distances_Å": {"C–H": [1.1, 1.102, 1.102]}, "Hirshfeld_charge_e": 0.02}, {"part": "CH", "count": 1, "distances_Å": {"C–C": 1.52, "C–H": 1.109}, "Hirshfeld_charge_e": 0.05}, {"part": "OH", "count": 1, "distances_Å": {"C–O": 1.42, "O–H": 0.971}, "Hirshfeld_charge_e": -0.12}, {"part": "CH2", "count": 1, "distances_Å": {"C–C": 1.531, "C–H": [1.102, 1.111]}, "Hirshfeld_charge_e": 0.05}, {"part": "N", "count": 1, "distances_Å": {"C–N": [1.455, 1.456, 1.461]}, "Hirshfeld_charge_e": -0.14}, {"part": "CH3", "count": 2, "distances_Å": {"C–H": [1.1, 1.101, 1.111]}, "Hirshfeld_charge_e": 0.07}], "zero_point_energy_eV": 4.999, "atoms_Å": "C 0.000 0.000 0.000; C -1.355 0.472 0.501; O -1.155 1.483 1.477; C -2.169 -0.669 1.117; N -3.361 -0.158 1.789; C -3.871 -1.091 2.782; C -4.406 0.227 0.850; H 0.566 0.846 -0.417; H 0.586 -0.429 0.828; H -0.116 -0.763 -0.786; H -1.917 0.894 -0.358; H -1.962 1.473 2.018; H -2.417 -1.428 0.345; H -1.539 -1.160 1.876; H -4.724 -0.641 3.312; H -4.212 -2.049 2.333; H -3.088 -1.316 3.522; H -5.254 0.665 1.398; H -4.781 -0.637 0.260; H -4.033 0.986 0.148"}}, {"species": "Hdmap⁺", "spin": "doublet", "⟨S²⟩_in_ωB97M-V": 0.75, "starts_relaxed": {"by the learned potential": 62, "by DFT": 3}, "in_ωB97X-D3(BJ)": {"parts": [{"part": "CH3", "count": 1, "distances_Å": {"C–H": [1.101, 1.101, 1.101]}, "Hirshfeld_charge_e": 0.09, "Hirshfeld_spin": 0.01}, {"part": "CH", "count": 1, "distances_Å": {"C–C": 1.521, "C–H": 1.107}, "Hirshfeld_charge_e": 0.1, "Hirshfeld_spin": 0.05}, {"part": "OH", "count": 1, "distances_Å": {"C–O": 1.419, "O–H": 0.966}, "Hirshfeld_charge_e": -0.02, "Hirshfeld_spin": 0.01}, {"part": "CH2", "count": 1, "distances_Å": {"C–C": 1.546, "C–H": [1.098, 1.101]}, "Hirshfeld_charge_e": 0.18, "Hirshfeld_spin": 0.06}, {"part": "N", "count": 1, "distances_Å": {"C–N": [1.443, 1.443, 1.447]}, "Hirshfeld_charge_e": 0.1, "Hirshfeld_spin": 0.64}, {"part": "CH3", "count": 2, "distances_Å": {"C–H": [1.096, 1.101, 1.106]}, "Hirshfeld_charge_e": 0.28, "Hirshfeld_spin": 0.11}], "zero_point_energy_eV": 4.957, "atoms_Å": "C 0.000 0.000 0.000; C -1.277 -0.162 0.811; O -1.241 -1.262 1.706; C -2.476 -0.453 -0.121; N -3.651 -0.758 0.665; C -4.301 0.278 1.432; C -4.041 -2.135 0.845; H -0.082 0.843 -0.703; H 0.845 0.213 0.673; H 0.225 -0.918 -0.564; H -1.487 0.771 1.367; H -0.415 -1.251 2.205; H -2.687 0.432 -0.742; H -2.249 -1.317 -0.759; H -5.393 0.167 1.342; H -3.982 1.269 1.088; H -4.029 0.141 2.495; H -3.202 -2.649 1.350; H -4.184 -2.602 -0.143; H -4.956 -2.202 1.444"}}], "run_times": ["ωB97X-D3(BJ) relaxations of a neutral species, with its vibrations, and its single points in four functionals and with spin–orbit coupling, and its ions at that structure, its Hartree–Fock orbitals and its dipole in small fields, in PySCF, 4 runs (18 to 20 atoms): 363 to 1,452 s each on 8 vCPUs (AMD EPYC).", "CCSD(T) in a quadruple-zeta basis, in PySCF, 19 runs (18 to 20 atoms): 306 to 6,042 s each on 16 vCPUs (AMD EPYC, Intel Xeon).", "search over the ions' shapes, conformers and spins, with the learned potential OrbMol-v2, 8 runs (8 to 20 atoms): 65 to 360 s each on 4 vCPUs (AMD EPYC).", "ωB97X-D3(BJ) relaxations of a cation, with its vibrations, and its single points in four functionals and with spin–orbit coupling, in PySCF, 4 runs (18 to 20 atoms): 351 to 939 s each on 8 vCPUs (AMD EPYC).", "ωB97X-D3(BJ) relaxations of an anion, in PySCF (20 atoms): 83 s on 8 vCPUs (AMD EPYC).", "search over shapes, conformers and spins, with the learned potential OrbMol-v2, 5 runs (8 to 19 atoms): 18 to 49 s each on 4 vCPUs (AMD EPYC).", "ωB97X-D3(BJ) relaxations of a neutral species, with its vibrations, and its single points in four functionals and with spin–orbit coupling, and its ions at that structure, its Hartree–Fock orbitals and its dipole in small fields, in PySCF, 6 runs (1 to 12 atoms): 6 to 552 s each on 4 vCPUs (AMD EPYC).", "CCSD(T) in a quadruple-zeta basis, in PySCF, 6 runs (11 to 12 atoms): 40 to 608 s each on 8 vCPUs (AMD EPYC, Intel Xeon).", "ωB97X-D3(BJ) relaxations of a cation, with its vibrations, and its single points in four functionals and with spin–orbit coupling, in PySCF, 6 runs (1 to 12 atoms): 4 to 396 s each on 4 vCPUs (AMD EPYC, Intel Xeon).", "ωB97X-D3(BJ) relaxations of an anion, with its vibrations, and its single points in four functionals and with spin–orbit coupling, in PySCF, 6 runs (1 to 12 atoms): 4 to 475 s each on 4 vCPUs (AMD EPYC).", "CCSD(T) in a quadruple-zeta basis, in PySCF, 12 runs (1 to 9 atoms): 4 to 250 s each on 4 vCPUs (AMD EPYC, Intel Xeon).", "ωB97X-D3(BJ) relaxations of an anion, with its vibrations, and its single points in four functionals and with spin–orbit coupling, in PySCF, 3 runs (18 to 19 atoms): 461 to 737 s each on 8 vCPUs (AMD EPYC, Intel Xeon)."]}